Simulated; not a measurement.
{"formula": "Al2SnO(BO3)2", "space_group": "R32", "property": "second-order optical susceptibility", "method": {"name": "r²SCAN perturbation theory to third order, for the electrons at low frequency with the ions held", "program": "The DFT code, with our own scripts for the figures over directions", "known_error": "In our tests on 17 crystals with gaps over 1.5 eV in r²SCAN, a main entry was typically 15% from the one measured with infrared light and at worst 3 times it, in NaNO₂, and small entries were far rougher."}, "notes": ["The response has local fields but no excitons, and keeps r²SCAN's own gap, which is about 4.3 eV on its k-mesh, though a mesh can miss the band edges.", "d is half of χ⁽²⁾, in Voigt's notation with x along a and z along c. Symmetry, and Kleinman's at low frequency, gives the entries that aren't listed, and all change sign in the inverted crystal.", "A powder's d is Kurtz and Perry's root mean square over orientations, which ignores phase matching. The largest d is a size, without its sign.", "Miller's ratio is the powder's d over the cube of the mean linear susceptibility.", "The values leave out spin–orbit coupling.", "The remaining notes are on the crystal's structure and ground state.", "The gap in r²SCAN is typically 20 to 30% too narrow, by our tests."], "values": {"powder_d_pm_per_V": 2.13, "largest_d_with_pump_and_harmonic_polarised_alike_pm_per_V": 3.08, "light_polarised_for_that_d": "along a", "d_pm_per_V": {"d11": -3.08}, "refractive_indices_for_light_polarised": {"across c": 1.745, "along c": 1.611}, "miller_ratio_pm_per_V": 0.313}, "structure": {"cell": {"a": 4.888, "c": 24.153}, "sites": [["Al", "6c", 0, 0, 0.4305], ["Sn", "3a", 0, 0, 0], ["B", "6c", 0, 0, 0.2648], ["O", "3b", 0, 0, 0.5], ["O", "18f", 0.0306, 0.6147, 0.9335]], "relaxed_in": "r²SCAN", "starting_structure": "a calculated one from the Open Quantum Materials Database"}, "ground_state": {"method": "r²SCAN", "program": "dft", "energy_above_hull_meV_per_atom": 118, "magnetic_order": "none"}, "run_times": {"this_property": ["r²SCAN DFPT Raman tensors and χ⁽²⁾ with their ground state (12 atoms, 4×4×4 k-mesh, further k-points of its own for the field's response): 34 s on 16 vCPUs (Intel Xeon)."]}}